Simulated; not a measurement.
{"formula": "CaGeO3", "space_group": "C2/c", "property": "phonon spectrum", "method": {"name": "harmonic phonons by finite displacements in r²SCAN", "program": "The DFT code for the forces and phonopy 4.13 for the interpolation, with our own scripts for the force constants and sums", "known_error": "In our tests of r²SCAN on insulators without moments, the highest optical frequency at Γ, without any longitudinal shift, was typically 1.3% from the measured one (91 crystals) and the entropy at 298 K 1.2% (62), with nine in ten within about 6 and 4%, but one soft polar mode was 30% too low."}, "notes": ["The force constants are from frozen waves at 6 distinct wavevectors, on a superlattice that is at least 10 Å across.", "The LO–TO splitting is from Born charges and ε∞ found by perturbation theory with r²SCAN.", "The optical frequencies at Γ are without the shift of the longitudinal modes.", "The sums over the modes are given whether or not the crystal survives to each temperature, and leave out anharmonicity and thermal expansion.", "An instability between the calculated wavevectors could be missed, as could a weak one to a uniform strain.", "The Debye temperature is that of a Debye spectrum with the same mean frequency, and can lie far from the usual one, which rests on the sound waves.", "The dispersion's lines are in the reciprocal axes of the conventional cell, and run from Γ up to the wave that doubles the primitive cell. A point with * is interpolated, which is least sure for the lowest branches, and can make a real mode imaginary. At ζ = 0 the longitudinal modes have their shift for that direction.", "Wavevectors q are in the reciprocal axes of the conventional cell.", "The remaining notes are on the crystal's structure and ground state.", "The gap in r²SCAN is typically 20 to 30% too narrow, by our tests."], "values": {"has_imaginary_modes": false, "highest_frequency_cm-1": 902, "optical_frequencies_at_gamma_cm-1": [69, 76, 119, 123, 133, 136, 139, 149, 151, 168, 169, 180, 198, 200, 205, 223, 237, 244, 244, 252, 261, 272, 280, 284, 285, 288, 302, 320, 325, 332, 342, 353, 369, 370, 377, 379, 394, 400, 417, 420, 424, 482, 496, 506, 513, 672, 673, 730, 739, 774, 785, 800, 808, 833, 845, 847, 852], "highest_longitudinal_frequency_at_gamma_cm-1": 891, "frequencies_at_zone_boundary_cm-1": {"q = (1/2, 1/2, 0)": [50, 74, 76, 78, 98, 115, 125, 125, 140, 142, 154, 163, 165, 178, 188, 190, 208, 212, 220, 228, 240, 249, 257, 263, 268, 279, 286, 288, 294, 296, 319, 326, 335, 349, 355, 369, 370, 374, 388, 394, 401, 428, 428, 436, 485, 502, 512, 518, 673, 673, 738, 739, 792, 793, 811, 814, 835, 838, 852, 891], "q = (1, 0, 0)": [72, 75, 87, 91, 93, 117, 131, 131, 138, 146, 157, 157, 176, 192, 202, 206, 210, 210, 213, 226, 228, 244, 250, 269, 277, 278, 280, 293, 293, 296, 298, 321, 338, 349, 352, 361, 373, 377, 388, 393, 398, 411, 430, 445, 489, 493, 518, 520, 672, 673, 729, 768, 777, 789, 798, 833, 834, 840, 840, 902], "q = (0, 0, 1/2)": [75, 75, 84, 84, 107, 107, 122, 122, 150, 150, 163, 163, 170, 170, 180, 180, 202, 202, 217, 217, 224, 224, 240, 240, 275, 275, 280, 280, 302, 302, 336, 336, 340, 340, 353, 353, 375, 375, 390, 390, 419, 419, 462, 462, 499, 499, 512, 512, 713, 713, 734, 734, 791, 791, 802, 802, 840, 840, 848, 848], "q = (1/2, 1/2, 1/2)": [89, 90, 99, 109, 114, 126, 131, 132, 145, 149, 157, 163, 167, 168, 187, 189, 194, 206, 214, 215, 227, 236, 240, 247, 256, 279, 281, 293, 298, 303, 308, 329, 338, 342, 355, 364, 364, 374, 389, 391, 416, 431, 434, 455, 492, 506, 517, 521, 712, 713, 728, 732, 786, 790, 802, 806, 837, 843, 853, 856], "q = (1, 0, 1/2)": [98, 98, 124, 124, 129, 129, 136, 136, 155, 155, 159, 159, 168, 168, 182, 182, 200, 200, 205, 205, 235, 235, 248, 248, 275, 275, 288, 288, 293, 293, 311, 311, 341, 341, 357, 357, 378, 378, 390, 390, 408, 408, 443, 443, 494, 494, 527, 527, 714, 714, 722, 722, 787, 787, 811, 811, 840, 840, 858, 858]}, "dispersion_cm-1": {"(ζ, 0, 0)": {"ζ = 0": [0, 0, 0, 69, 76, 122, 123, 133, 136, 139, 149, 151, 168, 169, 182, 200, 205, 223, 230, 237, 244, 245, 261, 268, 272, 280, 284, 285, 288, 302, 325, 332, 336, 353, 357, 370, 372, 377, 390, 394, 400, 417, 420, 424, 496, 505, 506, 513, 673, 673, 730, 739, 785, 800, 808, 828, 833, 847, 852, 886], "ζ = 1/2*": [50, 57, 79, 87, 102, 107, 112, 124, 133, 151, 156, 157, 161, 174, 185, 203, 206, 213, 226, 231, 240, 257, 259, 265, 274, 276, 285, 287, 289, 306, 320, 326, 336, 343, 352, 369, 371, 377, 390, 397, 399, 406, 421, 440, 494, 499, 512, 517, 673, 673, 734, 742, 791, 795, 799, 830, 834, 841, 847, 895], "ζ = 1": [72, 75, 87, 91, 93, 117, 131, 131, 138, 146, 157, 157, 176, 192, 202, 206, 210, 210, 213, 226, 228, 244, 250, 269, 277, 278, 280, 293, 293, 296, 298, 321, 338, 349, 352, 361, 373, 377, 388, 393, 398, 411, 430, 445, 489, 493, 518, 520, 672, 673, 729, 768, 777, 789, 798, 833, 834, 840, 840, 902]}, "(0, ζ, 0)": {"ζ = 0": [0, 0, 0, 69, 76, 119, 123, 133, 136, 139, 149, 160, 168, 180, 188, 198, 200, 205, 223, 237, 244, 244, 252, 261, 272, 281, 284, 285, 289, 302, 320, 325, 332, 342, 369, 370, 377, 379, 384, 400, 416, 417, 424, 463, 482, 506, 512, 513, 672, 673, 730, 774, 776, 785, 803, 808, 833, 845, 847, 889], "ζ = 1/2*": [56, 65, 77, 86, 90, 117, 118, 132, 132, 148, 158, 161, 169, 174, 177, 196, 202, 213, 228, 232, 239, 240, 264, 268, 272, 275, 278, 284, 293, 298, 311, 323, 334, 349, 355, 370, 370, 375, 385, 401, 411, 415, 433, 445, 482, 503, 514, 520, 673, 673, 729, 772, 774, 788, 799, 820, 833, 843, 845, 895], "ζ = 1": [72, 75, 87, 91, 93, 117, 131, 131, 138, 146, 157, 157, 176, 192, 202, 206, 210, 210, 213, 226, 228, 244, 250, 269, 277, 278, 280, 293, 293, 296, 298, 321, 338, 349, 352, 361, 373, 377, 388, 393, 398, 411, 430, 445, 489, 493, 518, 520, 672, 673, 729, 768, 777, 789, 798, 833, 834, 840, 840, 902]}, "(0, 0, ζ)": {"ζ = 0": [0, 0, 0, 69, 76, 119, 123, 133, 136, 143, 149, 151, 168, 169, 180, 200, 200, 205, 223, 237, 244, 245, 253, 261, 272, 280, 284, 285, 288, 302, 321, 325, 332, 353, 366, 370, 377, 377, 394, 400, 417, 420, 424, 457, 496, 506, 506, 513, 673, 730, 732, 739, 785, 798, 800, 808, 833, 847, 852, 860], "ζ = 1/4*": [47, 48, 77, 97, 109, 119, 121, 127, 130, 146, 150, 157, 165, 167, 168, 187, 187, 194, 211, 225, 243, 249, 251, 258, 260, 271, 292, 302, 306, 309, 322, 325, 332, 340, 357, 363, 371, 381, 386, 396, 415, 422, 446, 461, 500, 501, 510, 513, 687, 726, 732, 738, 786, 797, 801, 805, 836, 844, 848, 856], "ζ = 1/2": [75, 75, 84, 84, 107, 107, 122, 122, 150, 150, 163, 163, 170, 170, 180, 180, 202, 202, 217, 217, 224, 224, 240, 240, 275, 275, 280, 280, 302, 302, 336, 336, 340, 340, 353, 353, 375, 375, 390, 390, 419, 419, 462, 462, 499, 499, 512, 512, 713, 713, 734, 734, 791, 791, 802, 802, 840, 840, 848, 848]}}, "density_of_states": {"bin_width_cm-1": 50, "percent_of_modes": [0, 6, 10, 12, 9, 11, 8, 10, 6, 3, 5, 0, 0, 2, 4, 5, 7, 2, 0]}, "mean_frequency_cm-1": 374, "mean_frequency_by_element_cm-1": {"Ca": 224, "Ge": 293, "O": 451}, "debye_temperature_of_the_mean_frequency_K": 717, "widest_gap_cm-1": 145, "branch_groups": [{"branches": 44, "range_cm-1": [0, 465], "kinetic_energy_percent": {"O": 51, "Ca": 27, "Ge": 22}}, {"branches": 4, "range_cm-1": [481, 527], "kinetic_energy_percent": {"O": 78, "Ge": 20}}, {"branches": 12, "range_cm-1": [672, 902], "kinetic_energy_percent": {"O": 88, "Ge": 12}}], "zero_point_energy_meV_per_atom": 69.5, "vibrational_free_energy_meV_per_atom": {"50 K": 69, "100 K": 68, "200 K": 59, "298 K": 43, "600 K": -43, "1000 K": -211}, "vibrational_entropy_J_per_K_mol_atoms": {"50 K": 1.1, "100 K": 4.6, "200 K": 12.6, "298 K": 19.3, "600 K": 34.1, "1000 K": 46.1}, "isochoric_heat_capacity_J_per_K_mol_atoms": {"50 K": 2.7, "100 K": 7.9, "200 K": 15.0, "298 K": 18.7, "600 K": 22.9, "1000 K": 24.1}, "isochoric_specific_heat_at_298_K_J_per_g_K": 0.583, "mean_on_site_force_constant_N_per_m": {"Ca": 143, "Ge": 572, "O": 247}, "rms_displacement_along_one_axis_at_298_K_Å": {"Ca": 0.088, "Ge": 0.072, "O": 0.095}, "rms_displacement_along_one_axis_at_0_K_Å": {"Ca": 0.049, "Ge": 0.036, "O": 0.059}, "rms_displacement_by_axis_at_298_K_Å": {"Ca": {"a": 0.095, "b": 0.087, "c": 0.083}, "Ge": {"a": 0.068, "b": 0.079, "c": 0.071}, "O": {"a": 0.091, "b": 0.1, "c": 0.092}}}, "measured": ["Measured on CaGeO3 (triclinic, P-1): standard entropy 87.4 J/(mol K), or 17.5 J/(K·mol of atoms) (298 K).", "Measured on CaGeO3 (triclinic, P-1): standard entropy 87.4 J/(mol K) (298 K)."], "structure": {"cell": {"a": 10.373, "b": 9.636, "c": 5.481, "beta": 102.03}, "sites": [["Ca", "4e", 0, 0.0959, 0.25], ["Ca", "4e", 0, 0.6958, 0.25], ["Ge", "8f", 0.2107, 0.4065, 0.2691], ["O", "8f", 0.1194, 0.0997, 0.6559], ["O", "8f", 0.1278, 0.2629, 0.139], ["O", "8f", 0.1493, 0.457, 0.5432]], "relaxed_in": "r²SCAN", "starting_structure": "a calculated one from the Alexandria database"}, "ground_state": {"method": "r²SCAN", "program": "dft", "energy_above_hull_meV_per_atom": 14, "magnetic_order": "none"}, "notes_on_the_results": {"notes": ["The zone's boundary is listed only where a wave doubles the cell. The softest mode there has 51% of its kinetic energy on Ge, 27% on O and 21% on Ca. O moves furthest.", "The remaining notes are on the crystal's structure and ground state.", "The crystal lies 14 meV per atom above another structure of this formula, one from the Materials Project in space group I4_1/a."]}, "run_times": {"this_property": ["r²SCAN single point (20 atoms, 64 k-points): 18 s on 4 vCPUs (AMD EPYC).", "r²SCAN single point, 138 runs: from 8 s (20 atoms, 64 k-points) to 35 s (40 atoms, 32 k-points) on 16 vCPUs (AMD EPYC), summing to 53 min.", "r²SCAN DFPT permittivity and Born charges with their ground state (20 atoms, 40 k-points, further k-points of its own for the field's response): 24 s on 16 vCPUs (AMD EPYC).", "phonopy, phonon spectrum and thermal properties from given force constants (20 atoms): 13 s on 4 vCPUs (Intel Xeon).", "phonopy, phonon density of states from given force constants (20 atoms): 5 s on 4 vCPUs (Intel Xeon).", "phonopy, phonon dispersion from given force constants (20 atoms): 1 s on 4 vCPUs (Intel Xeon).", "Together these used 14 vCPU-hours."]}}